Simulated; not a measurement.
{"formula": "InBF4", "space_group": "Pnma", "property": "effective masses", "method": {"name": "r²SCAN without spin–orbit coupling or phonons, as the bare bands' conductivity masses, averaged over each edge's carriers at 300 K", "program": "The DFT code and BoltzTraP2 26.3.1", "known_error": "We have no test on bands as narrow as its holes', whose masses depend strongly on the functional, and whose real carriers often hop as small polarons, while in our tests the electrons' masses of 12 semiconductors were 8% off HSE06's."}, "notes": ["A carrier's mass is the harmonic mean over directions.", "The distance to the next band is the least at one k-point, among the states within 0.1 eV of the edge.", "Spin–orbit coupling on its heavy atoms can change the masses markedly.", "Coordinates of k are in the reciprocal axes of the conventional cell.", "The remaining notes are on the crystal's structure and ground state.", "The gap of a halide in r²SCAN is typically 25 to 35% too narrow, by our tests."], "caution": "Some of these results are doubtful; see the notes after them.", "structure": {"cell": {"a": 9.054, "b": 5.606, "c": 7.282}, "sites": [["In", "4c", 0.184, 0.25, 0.1697], ["B", "4c", 0.0694, 0.25, 0.6844], ["F", "4c", 0.1858, 0.25, 0.557], ["F", "4c", 0.4333, 0.25, 0.9038], ["F", "8d", 0.0821, 0.0458, 0.7967]], "relaxed_in": "r²SCAN", "starting_structure": "a measured one from the Crystallography Open Database"}, "values": {"electron_mass_mₑ": 0.78, "electron_masses_by_direction_mₑ": {"along b": 0.67, "along c": 0.73, "along a": 1.0}, "electron_density_of_states_mass_mₑ": 1.3, "effective_density_of_conduction_states_at_300_K_per_cm3": 3.6e+19, "conduction_bottom_at": "zone-boundary point k = (0, 0.5, 0.5)", "distance_to_the_next_conduction_band_eV": 0.0, "hole_mass_mₑ": 8.2, "hole_masses_by_direction_mₑ": {"along a": 5.2, "along b": 8.7, "along c": 17}, "hole_density_of_states_mass_mₑ": 14, "effective_density_of_valence_states_at_300_K_per_cm3": 1.3e+21, "valence_top_at": "near k = (0, 0.39, 0)", "distance_to_the_next_valence_band_eV": 0.0}, "ground_state": {"method": "r²SCAN", "program": "dft", "energy_above_hull_meV_per_atom": 0, "magnetic_order": "none"}, "notes_on_the_results": {"notes": ["Two bands meet at the conduction bottom.", "A check of the slopes at some points suggests that the interpolation makes the holes about 10% too heavy."]}, "run_times": {"this_property": ["r²SCAN single point with band energies, 6 runs (24 atoms, 24 k-points): from 8 s (bands at 36 k-points) to 30 s (bands at 320 k-points) on 16 vCPUs (AMD EPYC), summing to 1.8 min.", "r²SCAN single point with band energies (24 atoms, 24 k-points, bands at 1 k-point): 9 s on 4 vCPUs (AMD EPYC).", "BoltzTraP2, band interpolation and Boltzmann transport (24 atoms, 8 bands, 504 irreducible k-points): 13 s on 4 vCPUs (AMD EPYC).", "Together these used 29 vCPU-minutes."]}}